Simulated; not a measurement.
{"formula": "CsAgIn2Cl8", "space_group": "R-3", "property": "orbital make-up of the electronic states", "method": {"name": "r²SCAN+rVV10, with Löwdin's projections of the states", "program": "our DFT code", "known_error": "In our tests on 61 crystals, our DFT code and VASP agreed within 0.05 eV on a centre and 1 point on a share nine times in ten, but another choice of orbitals often changes a share by 10 to 60% of itself, and typically moves a centre by 0.1 eV, or by 0.3 for an early metal's d and 0.7 for a metal's p."}, "notes": ["Our DFT code projects the states on free atoms' orbitals, made orthogonal by Löwdin's method, and our own script averages over energy, so counts and shares are approximate.", "A shell's centre is the mean energy of the middle 80% of its filled states, over all its element's atoms, and its marks are the means around their 10% and 90% points. Its count includes its share of the bonds, so a formally empty shell has one too.", "Energies are from the valence-band top, and states are counted down to −12 eV, or −17 for Cs 5p, In 5s, In 5p and Cl 3p. A shell may have gaps between its marks, so its centre is a mean and needn't be a level. Weight in a distant band can pull a mark far out, and the centre too.", "The shares of the highest filled and the lowest empty state are means over any states that are degenerate with them. Those within 0.3 eV can differ, since a flatter band nearby can outweigh that state.", "The rest of the states lies in shells that aren't named, such as most elements' outer s, or in no orbital, as between the atoms. At the lowest empty state it is so large that the named shells are a poor description. Most metals' empty p shells aren't projected on, so their neighbours' counts and shares take in part of that weight.", "The empty d shell of Cs isn't projected on, so the other atoms' shares take in part of that weight.", "These states are calculated without spin–orbit coupling, which would split Cs 5p and In 5p.", "The remaining notes are on the crystal's structure and ground state.", "r²SCAN+rVV10 puts Cu's and Ag's filled d levels too high, so such a compound's gap is typically 1 to 2 eV too narrow, and can close."], "structure": {"cell": {"a": 6.581, "c": 27.457}, "sites": [["Cs", "3a", 0, 0, 0], ["Ag", "3b", 0, 0, 0.5], ["In", "6c", 0, 0, 0.2466], ["Cl", "6c", 0, 0, 0.3333], ["Cl", "18f", 0.0035, 0.3133, 0.1107]], "relaxed_in": "r²SCAN+rVV10", "starting_structure": "a calculated one from the Alexandria database"}, "values": {"filled_shells": {"Cs 5p": {"electrons_per_atom": 6.0, "centre_eV": -6.78, "lower_mark_eV": -6.8, "upper_mark_eV": -6.6}, "Ag 4d": {"electrons_per_atom": 9.9, "centre_eV": -1.32, "lower_mark_eV": -3.0, "upper_mark_eV": -0.1}, "In 5s": {"electrons_per_atom": 0.8, "centre_eV": -6.99, "lower_mark_eV": -14.9, "upper_mark_eV": -4.9}, "In 5p": {"electrons_per_atom": 1.4, "centre_eV": null, "lower_mark_eV": null, "upper_mark_eV": -2.3}, "Cl 3p": {"electrons_per_atom": 5.5, "centre_eV": -2.28, "lower_mark_eV": -4.1, "upper_mark_eV": -1.1}}, "shares_within_0.3_eV_of_the_valence_band_top_percent": {"Ag 4d": 56, "Cl 3p": 41, "In 5p": 1, "the rest": 2}, "shares_within_0.3_eV_of_the_conduction_band_bottom_percent": {"In 5s": 38, "Cl 3p": 25, "In 5p": 2, "the rest": 35}, "shares_of_the_highest_filled_state_percent": {"Ag 4d": 53, "Cl 3p": 44, "In 5p": 1, "the rest": 2}, "shares_of_the_lowest_empty_state_percent": {"In 5s": 36, "Cl 3p": 22, "In 5p": 1, "the rest": 41}}, "ground_state": {"method": "r²SCAN+rVV10", "program": "our DFT code", "energy_above_hull_meV_per_atom": 54, "magnetic_order": "none"}, "notes_on_the_results": {"notes": ["Part of In 5p lies far down, among the s bands, which pull its lower mark down to −15.4 eV, and can pull its centre too, which comes out at −7.15 eV, so neither is given as a value.", "The highest energy at which Cs 5p holds most of the states is −6.72 eV, and the next band begins 1.20 eV above that."]}, "run_times": {"this_property": ["Our DFT code, r²SCAN+rVV10 single point with density of states (12 atoms, 5×5×5 k-mesh, 10×10×10 k-mesh for the density of states): 51 s on 16 vCPUs (Intel Xeon)."]}}